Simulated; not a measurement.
{"formula": "InZr2Te4", "space_group": "P2/m", "property": "barrier to an atom's migration", "of": {"atom": "Te", "mechanism": "vacancy", "path": "the easiest that leads in all three directions"}, "method": {"name": "r²SCAN+rVV10 in a supercell, on paths from nudged elastic bands in the learned potential PET-MAD", "program": "The DFT code, with UPET 0.3.1 and ASE 3.30 for the paths", "known_error": ""}, "notes": ["The barrier is the least energy, above the lowest form of one isolated vacancy, at which the hops that were found join into one network in three directions. The energy to make the vacancy, its binding to other defects, and zero-point motion are left out.", "The supercell has 56 atoms and repeats every 13.4 Å, with the crystal's lattice held. The vacancy is neutral, since the crystal is a metal.", "The potential's own figures and the size corrections come from structures that the learned potential PET-MAD relaxed and DFT didn't. The potential was trained on r²SCAN.", "Each energy has its own size correction, for the strain between the defect and its periodic copies, which the potential finds in a cell of 224 atoms.", "An element's sites are numbered in the order in which the structure lists them.", "The search follows a limited number of forms and hops, and can miss a lower path.", "Fixed settings of the search for hops, unless a run says otherwise: BFGS relaxes the defect's forms to 0.015 eV/Å or for 150 steps, whichever comes first. Each hop is first relaxed halfway along, in up to 5 of the roomiest ways past the atoms in between. Only hops that may bear on a barrier, and a few more, get a band, by one of those ways. Another way gets one only if its middle lies below that band's top, so a lower way can be missed. A band starts with 5 to 9 images between its ends, and has springs of 1 eV/Å² and the improved tangent. FIRE moves it to 0.3 eV/Å or for 25 steps, and then, with its top image climbing and looser limits for the others, to 0.04 eV/Å or for 80 steps. A band that passes a resting place is split there. A top image that hasn't settled is then moved on its own, by BFGS. A hop is given up if its ends relax to other places, if over 0.12 eV/Å is left on its top image, or if an atom jumps over 2.2 Å between images. In a larger cell BFGS relaxes each form and saddle to 0.01 eV/Å or for 110 steps, with a saddle kept from moving along its unstable mode, or along its band if none is found. It counts as lost there if its fastest atom's distance to one of its 4 nearest neighbours changes by over 0.3 Å. Any band still running 120 minutes into the search is stopped, and so is any relaxation at 180 minutes.", "Fixed settings of the denser bands in PET-MAD: up to 12 hops that still have no saddle, and may decide the easiest path or the barrier that was asked for, get such bands from two starts, and keep the lower. Those have 7 to 35 images between their ends, whatever number the run has set, and springs of 5 eV/Å². FIRE moves them whole for up to 250 steps, and only then do their top images climb, by BFGS. They are given up 220 minutes into the search, and in this potential the search's other two limits on time are 180 minutes longer than usual.", "Fixed settings of DFT's correction of a hop: it takes up to 10 quasi-Newton steps, which start from the potential's force constants and move no atom over 0.2 Å. They end once the next is predicted to change the energy by under 0.02 eV, or 0.06 after the last that is allowed, and that change is added. A saddle whose first forces reach 0.15 eV/Å (rms) is also tested by a step off it, if any step is left.", "The values leave out spin–orbit coupling."], "caution": "Some of these results are doubtful; see the notes after them.", "values": {"barrier_in_all_three_directions_eV": 2.77, "hops_calculated_in_DFT": [{"between": "Te1 and Te2", "length_Å": 5.31, "saddle_above_the_lowest_form_eV": 2.77}, {"between": "Te1 and Te1", "length_Å": 5.39, "direction": "in the ac plane", "saddle_above_the_lowest_form_eV": 2.91}, {"between": "Te2 and Te2", "length_Å": 5.4, "direction": "in the ac plane", "saddle_above_the_lowest_form_eV": 3.17}], "energy_above_the_lowest_form_eV": {"Te1": 0.0, "Te2": 0.24}, "neighbours_of_the_moving_atom": {"at_the_limiting_saddle": "2 In at 2.78 to 3.00 Å and 5 Te at 3.83 to 4.31 Å", "nearest_other_atom_there": "Te at 4.66 Å", "nearest_In_there_had_they_not_moved": "2.28 to 3.62 Å", "nearest_In_when_it_is_on_its_lattice_site": "2 at 3.36 Å"}, "size_correction_in_the_barrier_eV": -0.03, "by_the_learned_potential_alone": {"barrier_in_all_three_directions_eV": 2.7, "energies_along_the_limiting_hop_without_size_correction_eV": [0.0, 0.52, 1.63, 2.26, 2.59, 2.73, 2.58, 2.03, 0.71, 0.23, 0.12], "limiting_hop_bows_by_Å": 0.3}}, "structure": {"cell": {"a": 6.902, "b": 3.989, "c": 8.402, "beta": 90.92}, "sites": [["In", "1a", 0, 0, 0], ["Zr", "1c", 0, 0, 0.5], ["Zr", "1h", 0.5, 0.5, 0.5], ["Te", "2m", 0.3311, 0, 0.2873], ["Te", "2n", 0.1718, 0.5, 0.7136]], "relaxed_in": "r²SCAN+rVV10", "starting_structure": "a calculated one from the Alexandria database"}, "ground_state": {"method": "r²SCAN+rVV10", "program": "dft", "energy_above_hull_meV_per_atom": 50, "magnetic_order": "none"}, "notes_on_the_results": {"notes": ["As the potential relaxes it, without DFT, the vacancy is lowest at Te1. It is 0.13 eV higher at Te2.", "The path also needs 3 other kinds of hop, with lower saddles, which this calculation left to the potential.", "On the potential's vacancy and saddle, r²SCAN+rVV10 found forces of 0.10 eV/Å (rms). Relaxing them in r²SCAN+rVV10 moved atoms by up to 0.17 Å. That took 2 steps for the vacancy and 2 steps for the saddle.", "Of 14 candidate hops, the potential has a finished band for 10. With no correction for the cell's size, it has the limiting hop's top at 2.73 eV. The lowest hops that this calculation left to the potential are one from Te1 to Te1, of 3.99 Å along b, with its top at 0.90 eV; one from Te1 to Te2, of 4.00 Å along ⟨110⟩, at 1.13 eV; one from Te1 to Te2, of 3.97 Å along ⟨110⟩, at 1.17 eV. Those with no finished band include one from Te2 to Te2, of 5.84 Å, whose roughly relaxed middle lies at 3.36 eV.", "The easiest path, which crosses the crystal along b, takes 1.09 eV, by a calculation that rests partly on structures which only the potential relaxed.", "To the potential this lattice is squeezed, with a mean pressure of 0.7 GPa, which can shift its own values.", "In the supercell the potential has 0.90 eV for the saddle that limits its own easiest path, and on the same structures, with no atom moved, a second potential, PET-OMat, has 0.98 eV."]}, "run_times": {"this_property": ["The learned potential PET-MAD, relaxations and nudged elastic bands for a vacancy's hops, then single points of the smaller cell in PET-OMat (55 atoms, at least 10 paths, minima and saddles relaxed again with 223 atoms): 7.2 min on 16 vCPUs (AMD EPYC).", "The learned potential PET-MAD, finite-difference Hessian to precondition DFT's steps, 5 runs (55 atoms): 31 to 45 s each on 4 vCPUs, summing to 3.2 min.", "r²SCAN+rVV10 single point, 14 runs (55 atoms, 3×3×3 k-mesh): 37 s to 4.3 min each on 16 vCPUs, summing to 20 min.", "Together these used 7.5 vCPU-hours."]}}